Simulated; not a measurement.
{"formula": "MgCoP4O12", "space_group": "C2/c", "property": "electric field gradients and quadrupole couplings", "method": {"name": "r²SCAN+U (U = 2.3 eV on Co)", "program": "dft", "known_error": "In our tests on 74 crystals, none a known magnet or with a U, 83 quadrupole couplings lay typically 10% from the measured ones, but small ones can be far off, and in four salts with nearly degenerate d orbitals Fe's Mössbauer splittings were mostly 1.6 to 3 times too large."}, "notes": ["The gradients are for atoms at rest. Vzz is the tensor's principal value of largest size. A coupling is the size of eQVzz/h, for the isotope's tabulated quadrupole moment Q (Stone, IAEA, INDC(NDS)-0833, 2021). A site's number counts its element's sites in the structure's order.", "The gradients are those of the magnetic state, whose order, uneven filling of the orbitals or slight distortion can give a site a gradient or an asymmetry that the structure's symmetry forbids. Where it makes a site's atoms differ, the largest is given. An NQR line leaves out the hyperfine field of that order, which would split it.", "The remaining notes are on the crystal's structure and ground state.", "In our tests on oxides, the gap in r²SCAN with a U missed measured ones by 0.5 eV on average, and was about as often too wide as too narrow.", "r²SCAN+U can choose the wrong magnetic order, or give one to a crystal that really has none."], "caution": "Some of these results are doubtful; see the notes after them.", "structure": {"cell": {"a": 11.768, "b": 8.267, "c": 10.023, "beta": 119.01}, "sites": [["Mg", "4e", 0, 0.552, 0.25], ["Co", "4c", 0.25, 0.25, 0], ["P", "8f", 0.0093, 0.2389, 0.4778], ["P", "8f", 0.1972, 0.0097, 0.6958], ["O", "8f", 0.0292, 0.3803, 0.4033], ["O", "8f", 0.0465, 0.2608, 0.9158], ["O", "8f", 0.0766, 0.108, 0.1495], ["O", "8f", 0.1447, 0.146, 0.5664], ["O", "8f", 0.1995, 0.421, 0.8225], ["O", "8f", 0.2326, 0.0777, 0.8466]], "relaxed_in": "r²SCAN+U (U = 2.3 eV on Co)", "starting_structure": "a calculated one from the Materials Project"}, "values": {"sites": {"Mg": {"Vzz_1e21_V_per_m2": 0.61, "asymmetry": 0.32, "isotope": "25Mg", "quadrupole_coupling_size_MHz": 2.93, "highest_NQR_line_MHz": 0.861}, "Co": {"Vzz_1e21_V_per_m2": -9.03, "asymmetry": 0.86, "Vzz_axis": "at 90° to its shortest bond (to O)", "isotope": "59Co", "quadrupole_coupling_size_MHz": 91.7, "highest_NQR_line_MHz": 18.1}, "P1": {"Vzz_1e21_V_per_m2": -7.4, "asymmetry": 0.59}, "P2": {"Vzz_1e21_V_per_m2": -6.96, "asymmetry": 0.7}, "O1": {"Vzz_1e21_V_per_m2": 8.98, "asymmetry": 0.12, "isotope": "17O", "quadrupole_coupling_size_MHz": 5.56, "highest_NQR_line_MHz": 1.66}, "O2": {"Vzz_1e21_V_per_m2": 8.73, "asymmetry": 0.49, "isotope": "17O", "quadrupole_coupling_size_MHz": 5.4, "highest_NQR_line_MHz": 1.55}, "O3": {"Vzz_1e21_V_per_m2": 14.2, "asymmetry": 0.2, "isotope": "17O", "quadrupole_coupling_size_MHz": 8.81, "highest_NQR_line_MHz": 2.62}, "O4": {"Vzz_1e21_V_per_m2": 13.6, "asymmetry": 0.37, "isotope": "17O", "quadrupole_coupling_size_MHz": 8.41, "highest_NQR_line_MHz": 2.46}, "O5": {"Vzz_1e21_V_per_m2": 9.02, "asymmetry": 0.49, "isotope": "17O", "quadrupole_coupling_size_MHz": 5.59, "highest_NQR_line_MHz": 1.61}, "O6": {"Vzz_1e21_V_per_m2": 9.71, "asymmetry": 0.14, "isotope": "17O", "quadrupole_coupling_size_MHz": 6.01, "highest_NQR_line_MHz": 1.8}}}, "ground_state": {"method": "r²SCAN+U", "program": "dft", "energy_above_hull_meV_per_atom": 0, "magnetic_order": "antiferromagnetic"}, "notes_on_the_results": {"notes": ["By Löwdin's projections, Co's d orbitals hold 7.20 electrons, and dxy + dx²−y² − (dxz + dyz)/2 − dz² is −0.34, with z along the axis of Vzz. These counts move charge from anions to cations, so they compare only between sites with like neighbours, and to about 0.03 electron. A positive imbalance makes Vzz more positive, but uneven p orbitals, which aren't counted, often outweigh it.", "Where the asymmetry is near 1, Vzz's sign and axis say little.", "The remaining notes are on the crystal's structure and ground state.", "The electrons with a U may settle in several states, and this is the lowest that a search found in this cell."]}, "run_times": {"this_property": ["r²SCAN+U single point with electric field gradients (36 atoms, 100 k-points, spin-polarised): 83 s on 16 vCPUs (AMD EPYC).", "r²SCAN+U single point (36 atoms, 100 k-points, spin-polarised): 1.9 min on 16 vCPUs (AMD EPYC).", "Together these used 52 vCPU-minutes."]}}